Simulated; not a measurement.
{"formula": "MnRu6Ga5", "space_group": "Cmmm", "property": "magnetic moments under pressure", "method": {"name": "r²SCAN, from cells of slightly less and more volume with the shape and atoms relaxed, at 0 K", "program": "dft", "known_error": "In our tests of r²SCAN on three strongly magnetic metals, the net moment's fall with pressure was within 12% of the measured one in two of them, but three times too small in YFe₂, and in 29 crystals whose d ln m/d ln V was 1 or more, another meta-GGA found no magnetic order in half, and typically differed by a factor of two in the rest."}, "notes": ["The remaining notes are on the crystal's structure and ground state.", "r²SCAN can give a metal moments that are too large, or that the real one lacks, and can choose the wrong order."], "values": {"log_moment_slope_with_log_volume": 1.77, "hydrostatic_bulk_modulus_GPa": 223}, "structure": {"cell": {"a": 4.23, "b": 12.697, "c": 5.992}, "sites": [["Mn", "2a", 0, 0, 0], ["Ru", "4l", 0, 0.5, 0.251], ["Ru", "8n", 0, 0.1669, 0.2499], ["Ga", "2d", 0, 0, 0.5], ["Ga", "4i", 0, 0.3365, 0], ["Ga", "4j", 0, 0.3345, 0.5]], "relaxed_in": "r²SCAN", "starting_structure": "a calculated one from the Alexandria database"}, "ground_state": {"method": "r²SCAN", "program": "dft", "energy_above_hull_meV_per_atom": 0, "magnetic_order": "antiferromagnetic"}, "notes_on_the_results": {"notes": ["With 2% less and more volume (steps of 0.02 in ln V), and the shape and atoms relaxed, in the same magnetic order, the pressure changes by +4.68 and −4.24 GPa, which is a bulk modulus of 223 GPa. Each 1% of volume changes a by 0.33%, b by 0.34% and c by 0.33%.", "The integral of the spin density's size, which is 0.36 μB per atom, changes by −3.43% when squeezed and by +3.65% when stretched, so d ln m/d ln V is 1.77."]}, "run_times": {"this_property": ["r²SCAN relaxation in a fixed cell, 7 runs (24 atoms, 280 k-points, spin-polarised): from 95 s to 5.2 min (both of those: 3 steps) on 16 vCPUs, summing to 20 min."]}}